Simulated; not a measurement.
{"formula": "BiCu2AlS4", "space_group": "I-42m", "property": "spin–orbit splittings at the band edges", "method": {"name": "r²SCAN with spin–orbit coupling", "program": "dft", "known_error": "In our tests on 11 semiconductors with no atom heavier than tellurium, r²SCAN's split-off energies were typically 5% under the measured ones (in Carrier and Wei, arXiv:cond-mat/0403409), while its gaps are usually too narrow, and its spin splittings have had only one test against measurement (Sakano et al., arXiv:1205.3005)."}, "notes": ["The bands, and so the gap, were made self-consistent with spin–orbit coupling, with no atom moved.", "Coordinates of k are in the reciprocal axes of the conventional cell.", "The remaining notes are on the crystal's structure and ground state.", "The ground state's two gaps alone don't show whether spin–orbit coupling has inverted the bands.", "r²SCAN puts Cu's and Ag's filled d levels too high, so such a compound's gap is typically 0.6 to 1.1 eV too narrow, and can close.", "With spin–orbit coupling a gap in r²SCAN is usually too narrow, unless the bands are inverted, so it needn't be nearer the real one than the gap without."], "caution": "Some of these results are doubtful; see the notes after them.", "values": {"r²SCAN_gap_without_the_coupling_eV": 0.71, "r²SCAN_gap_with_the_coupling_eV": 0.35, "valence_top_at": "near k = (0.48, 0, 0.52)", "conduction_bottom_at": "near k = (0.08, 0.07, 0.99)", "valence_spin_splitting_meV": 9, "valence_spin_splitting_coefficient_α_eV_Å": 0.18, "conduction_spin_splitting_meV": 420, "conduction_spin_splitting_coefficient_α_eV_Å": 1.8}, "structure": {"cell": {"a": 5.666, "c": 10.477}, "sites": [["Bi", "2a", 0, 0, 0], ["Cu", "4d", 0, 0.5, 0.25], ["Al", "2b", 0, 0, 0.5], ["S", "8i", 0.2152, 0.2152, 0.3604]], "relaxed_in": "r²SCAN", "starting_structure": "a calculated one from the Alexandria database"}, "ground_state": {"method": "r²SCAN", "program": "dft", "energy_above_hull_meV_per_atom": 71, "magnetic_order": "none"}, "notes_on_the_results": {"notes": ["In so narrow a gap the coupling may have inverted the bands, which this calculation doesn't check.", "r²SCAN's gap with the coupling, 0.35 eV, is well under HSE06's with spin–orbit coupling, 0.71, which can make the spin splittings many times too large.", "Without the coupling, neither edge is a threefold level that lies clear of the other bands, so no split-off energy is given.", "Spins at the valence edge: the band's two branches lie 8.9 meV apart. The edge lies 0.026 Å⁻¹ from the zone-boundary point k = (0.5, 0, 0.5), where time reversal makes them meet, and under 1 meV higher than the band there. Near that point they part by 2αk, with a linear coefficient α of 0.18 eV Å roughly along [1 0 0] and next to nothing across it. The spins keep mostly to one axis, roughly along [0 0 1]. Their component along it makes up 96% of their squared length, with each direction of k weighted by its splitting squared. Rashba's pattern makes up 53% of the spins' squared length, with the same weights.", "Spins at the conduction edge: the band's two branches lie 424 meV apart. The edge lies 0.123 Å⁻¹ from the zone-boundary point k = (0, 0, 1), where time reversal makes them meet, and 103 meV lower than the band there. Near that point they part by 2αk, with a linear coefficient α of 1.78 eV Å across [0 0 1] and next to nothing along it. The spins turn the opposite way to k as k goes round the point, in Dresselhaus's pattern. Their component along any one axis makes up at most 50% of their squared length, with each direction of k weighted by its splitting squared. Rashba's pattern makes up 0% of the spins' squared length, with the same weights."]}, "run_times": {"this_property": ["r²SCAN+SOC single point with band energies (8 atoms, 5×5×5 k-mesh, with a search for the band edges over many further k-points): 16 s on 16 vCPUs (AMD EPYC)."]}}